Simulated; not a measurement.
{"formula": "FrLiPo", "space_group": "P4/nmm", "property": "refractive index and optical absorption", "method": {"name": "r²SCAN with spin–orbit coupling, by independent particles, with the shift that would give HSE06's gap without the coupling, and without excitons, local fields or phonons", "program": "dft", "known_error": "In our tests it missed 15 measured gaps of compounds of Tl, Pb or Bi by 0.4 eV on average, mostly too low, and eight refractive indices were 4% too high."}, "notes": ["Each transition is smeared by 0.1 eV, which limits how well an onset is placed.", "The remaining notes are on the crystal's structure and ground state.", "Nearly all the compounds of Fr and Po from which the hull is built are copies of like elements' compounds, so a missing competing phase is likelier than usual.", "Without spin–orbit coupling, the gap in r²SCAN+rVV10 of a compound of Pb, Bi or Po can be far wider than the real one, as it is in PbTe and Bi₂Te₃.", "With spin–orbit coupling a gap in r²SCAN+rVV10 is usually too narrow, so it needn't be nearer the real one than the gap without."], "caution": "Some of these results are doubtful; see the notes after them.", "values": {"refractive_index_at_long_wavelengths": 2.41, "electronic_permittivity": 5.8, "refractive_index_at_589_nm": 2.68, "refractive_index_at_589_nm_by_polarisation": {"across c": 2.66, "along c": 2.7}, "birefringence_at_long_wavelengths": 0.029, "birefringence_at_589_nm": 0.04, "abbe_number": null, "onset_of_direct_absorption_at_1_per_μm_eV": 1.43, "onset_above_band_gap_eV": 0.26, "onset_of_direct_absorption_at_10_per_μm_eV": 2.6, "direct_absorption_at_589_nm_per_μm": 5.7, "efficiency_of_an_ideal_solar_cell_0.5_μm_thick_by_direct_absorption_percent": 25.3}, "structure": {"origin_choice": 2, "cell": {"a": 5.168, "c": 8.56}, "sites": [["Fr", "2c", 0.25, 0.25, 0.3452], ["Li", "2a", 0.75, 0.25, 0], ["Po", "2c", 0.25, 0.25, 0.827]], "relaxed_in": "r²SCAN+rVV10", "starting_structure": "a guess, made by putting other elements into another crystal's structure, with its cell estimated from like compounds, by learned potentials and a fit to DFT's volumes"}, "ground_state": {"method": "r²SCAN+rVV10", "program": "dft", "energy_above_hull_meV_per_atom": 0, "magnetic_order": "none"}, "notes_on_the_results": {"notes": ["Every transition is moved up by 0.11 eV, which without the coupling would make the least direct gap 1.97 eV, as in HSE06. The coupling narrows r²SCAN's least direct gap by 0.68 eV, to 1.18 eV, which the shift makes 1.29 eV. It narrows r²SCAN's band gap by 0.71 eV, and the same change turns the 1.87 eV in HSE06 into 1.17 eV.", "Some polarisation reaches 1 per μm at 1.38 eV, and at 1.56 eV all of them do, a spread of 0.18 eV. By axis, it is first reached at 1.38 eV across c and 1.56 eV along c.", "Up to 8 eV, the mean ε₂, smoothed by 0.1 eV, has a peak of 8.0 at 4.3 eV.", "Light of 589 nm lies above the direct gap, so the index there is the real part of a complex one, which we haven't tested and which can change fast with the wavelength. The mean index rises by 0.0859 from 656 to 486 nm, for an Abbe number of 19.5, which doesn't count, since the crystal absorbs at or near those wavelengths.", "Sunlight (AM1.5G) offers 41.7 mA/cm² above the band gap of 1.17 eV, of which a film 500 nm thick on a mirror, with no reflection at its front, absorbs 31.8 by direct transitions. With only the radiative loss of a perfect absorber with that gap, a film's efficiency would be 25.3%.", "Without the coupling, by the same functional and shift, absorption would reach 1 per μm at 2.04 eV, which is 0.17 eV above its band gap of 1.87 eV; the spread between polarisations would be 0.24 eV; at 589 nm the absorption would be 1.6 per μm and the index 2.64; a film's efficiency would be 19.7%.", "HSE06's own gap with the coupling is 1.06 eV, where this spectrum takes 1.17."]}, "run_times": {"this_property": ["r²SCAN single point, 2 runs (6 atoms): 7 s (75 k-points) and 7 s (150 k-points) on 4 vCPUs.", "r²SCAN single point with band energies, 2 runs (6 atoms, 75 k-points): 6 s (bands at 12 k-points) and 10 s (bands at 46 k-points) on 4 vCPUs (AMD EPYC).", "HSE06 single point with band energies (6 atoms, 75 k-points, bands at 3 k-points): 21 s on 16 vCPUs (Intel Xeon).", "r²SCAN+SOC single point with band energies (6 atoms, 75 k-points, with a search for the band edges over many further k-points): 71 s on 16 vCPUs (Intel Xeon).", "r²SCAN+SOC single point with independent-particle optics (6 atoms, 75 k-points, 9,375-point k-mesh for the optics, 78 empty bands): 21 min on 32 vCPUs (Intel Xeon).", "r²SCAN single point with independent-particle optics (6 atoms, 75 k-points, 9,375-point k-mesh for the optics, 39 empty bands): 2.8 min on 16 vCPUs (Intel Xeon).", "r²SCAN single point with independent-particle optics (6 atoms, 72 k-points, 39 empty bands, k·p interpolation between the k-points): 1.9 min on 4 vCPUs (Intel Xeon).", "Together these used 12 vCPU-hours."]}}